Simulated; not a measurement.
{"formula": "CuNb2S6", "space_group": "C2/m", "property": "orbital make-up of the electronic states", "method": {"name": "r²SCAN+rVV10, with Löwdin's projections of the states", "program": "our DFT code", "known_error": "In our tests on 61 crystals, our DFT code and VASP agreed within 0.05 eV on a centre and 1 point on a share nine times in ten, but another choice of orbitals often changes a share by 10 to 60% of itself, and typically moves a centre by 0.1 eV, or by 0.3 for an early metal's d and 0.7 for a metal's p."}, "notes": ["Our DFT code projects the states on free atoms' orbitals, made orthogonal by Löwdin's method, and our own script averages over energy, so counts and shares are approximate.", "A shell's centre is the mean energy of the middle 80% of its filled states, over all its element's atoms, and its marks are the means around their 10% and 90% points. Its count includes its share of the bonds, so a formally empty shell has one too.", "Energies are from the Fermi level, and states are counted down to −12 eV, or −17 for Nb 4d and S 3p. A shell may have gaps between its marks, so its centre is a mean and needn't be a level. Weight in a distant band can pull a mark far out, and the centre too.", "Densities of states are of both spins, and are converged to about 5%, except beside narrow peaks and in dips. Those at the Fermi level are averaged over about 0.1 eV, so beside a steep edge they take in its tail.", "The rest of the states lies in shells that aren't named, such as most elements' outer s, or in no orbital, as between the atoms. Most metals' empty p shells aren't projected on, so their neighbours' counts and shares take in part of that weight."], "structure": {"cell": {"a": 11.957, "b": 3.289, "c": 10.007, "beta": 117.84}, "sites": [["Cu", "2a", 0, 0, 0], ["Nb", "4i", 0.3147, 0, 0.7085], ["S", "4i", 0.01, 0, 0.2299], ["S", "4i", 0.2135, 0, 0.1242], ["S", "4i", 0.3429, 0, 0.464]], "relaxed_in": "r²SCAN+rVV10", "starting_structure": "a calculated one from the Alexandria database"}, "values": {"filled_shells": {"Cu 3d": {"electrons_per_atom": 9.4, "centre_eV": -3.94, "lower_mark_eV": -5.3, "upper_mark_eV": -2.6}, "Nb 4d": {"electrons_per_atom": 3.9, "centre_eV": null, "lower_mark_eV": null, "upper_mark_eV": -1.3}, "S 3p": {"electrons_per_atom": 4.4, "centre_eV": -3.39, "lower_mark_eV": -5.7, "upper_mark_eV": -1.3}}, "states_at_the_fermi_level_per_eV_per_atom": 0.4, "mean_states_per_eV_per_atom_in_ranges_from_the_fermi_level": {"−1.5 to 0 eV": 0.34, "−0.3 to 0 eV": 0.39, "0 to 0.3 eV": 0.34, "0 to 1.5 eV": 0.36}, "shares_at_the_fermi_level_percent": {"S 3p": 53, "Nb 4d": 26, "Cu 3d": 14, "the rest": 6}, "states_at_the_fermi_level_per_eV_per_atom_of_its_element": {"Cu 3d": 0.5, "Nb 4d": 0.47, "S 3p": 0.32}}, "ground_state": {"method": "r²SCAN+rVV10", "program": "our DFT code", "energy_above_hull_meV_per_atom": 74, "magnetic_order": "none"}, "notes_on_the_results": {"notes": ["Part of Nb 4d lies far down, among the s bands, which pull its lower mark down to −10.5 eV, and can pull its centre too, which comes out at −4.00 eV, so neither is given as a value.", "Within 1.5 eV of the Fermi level the density of states, per eV and atom and averaged over about 0.1 eV, is highest (0.56) at the lower end of that range. Within 1.5 eV of the Fermi level it is lowest (0.076) at −0.50 eV."]}, "run_times": {"this_property": ["Our DFT code, r²SCAN+rVV10 single point with density of states (9 atoms, 11×11×11 k-mesh, 21×21×21 k-mesh for the density of states): 2.5 min on 16 vCPUs (Intel Xeon)."]}}